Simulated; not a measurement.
{"formula": "Li2UPuN4", "space_group": "I-4m2", "property": "refractive index and optical absorption", "method": {"name": "r²SCAN by independent particles, moved to HSE06's gap, without excitons, local fields, phonons or spin–orbit coupling", "program": "dft", "known_error": "We have no test on magnets, and in our tests on 54 other crystals with direct gaps over 1.2 eV, it missed the refractive index measured below the gap by 3% on average."}, "notes": ["Spin–orbit coupling, which is left out, splits a partly filled f shell, and may change the gap and this spectrum markedly.", "The onsets share the error of HSE06's gap. We have no test on such magnets, and in our tests on four magnetic dioxides of actinides HSE06 missed the measured gap by 0.3 eV on average.", "Coordinates of k are in the reciprocal axes of the conventional cell.", "The remaining notes are on the crystal's structure and ground state.", "A partly filled 5f shell has several states in r²SCAN, and a calculation can end in one that is up to 0.1 eV per atom above the lowest, with another gap and another ranking of the magnetic orders. In our tests against measurement, r²SCAN bound U₂N₃ too strongly, by 0.12 to 0.15 eV per atom, though it had UN's formation energy right.", "r²SCAN puts the filled 5f levels of plutonium too high and the empty ones too low, so the real gap may be much wider than r²SCAN's.", "With spin–orbit coupling a gap in r²SCAN is usually too narrow, so it needn't be nearer the real one than the gap without.", "r²SCAN can choose the wrong magnetic order, or give one to a crystal that really has none."], "caution": "Some of these results are doubtful; see the notes after them.", "values": {"refractive_index_at_long_wavelengths": 2.87, "electronic_permittivity": 8.22, "refractive_index_at_589_nm": 3.31, "refractive_index_at_589_nm_by_polarisation": {"across c": 3.36, "along c": 3.21}, "birefringence_at_long_wavelengths": 0.079, "birefringence_at_589_nm": 0.178, "abbe_number": null, "onset_of_direct_absorption_at_1_per_μm_eV": 2.34, "onset_above_band_gap_eV": 0.38, "onset_of_direct_absorption_at_10_per_μm_eV": 2.46, "direct_absorption_at_589_nm_per_μm": 0, "efficiency_of_an_ideal_solar_cell_0.5_μm_thick_by_direct_absorption_percent": 12.8}, "structure": {"cell": {"a": 4.359, "c": 11.11}, "sites": [["Li", "2a", 0, 0, 0], ["Li", "2c", 0, 0.5, 0.25], ["U", "2b", 0, 0, 0.5], ["Pu", "2d", 0, 0.5, 0.75], ["N", "4e", 0, 0, 0.3033], ["N", "4f", 0, 0.5, 0.5308]], "relaxed_in": "r²SCAN", "starting_structure": "a calculated one from the Alexandria database"}, "ground_state": {"method": "r²SCAN", "program": "dft", "energy_above_hull_meV_per_atom": 0, "magnetic_order": "ferromagnetic", "kind_of_order_is_decided_in_this_method": false}, "notes_on_the_results": {"notes": ["Every transition is moved up by 1.45 eV, which makes the least direct gap 2.30 eV, as in HSE06. The band gap in HSE06 is 1.96 eV, and without phonons nothing is absorbed between the two.", "The transition across r²SCAN's least direct gap, at the zone-boundary point k = (0.5, 0, 0.5), is weak: its Kane energy 2|p|²/m is 0.02 eV, as a mean over polarisations (0.03 across c and 0.00 along c). No transition at that point up to 3.0 eV higher has a mean Kane energy of 1 eV.", "Some polarisation reaches 1 per μm at 2.31 eV, and at 2.41 eV all of them do, a spread of 0.10 eV. By axis, it is first reached at 2.33 eV across c and 2.38 eV along c.", "Up to 9 eV, the mean ε₂, smoothed by 0.1 eV, has peaks of 8.3 at 2.9 eV, 9.3 at 4.8 eV and 7.8 at 6.5 eV.", "The mean index rises by 0.6007 from 656 to 486 nm, for an Abbe number of 3.9, which doesn't count, since the crystal absorbs at or near those wavelengths.", "Sunlight (AM1.5G) offers 15.4 mA/cm² above the band gap of 1.96 eV, of which a film 500 nm thick on a mirror, with no reflection at its front, absorbs 8.5 by direct transitions. With only the radiative loss of a perfect absorber with that gap, a film's efficiency would be 12.8%. With so indirect a gap a real film also absorbs with a phonon's help, as silicon does, and could be far more efficient. That is as uncertain as the absorption near the edge.", "The shift exceeds the gap that it corrects, so the strength of the absorption near the edge is uncertain. Where that absorption is strong, the index is uncertain too, even at long wavelengths. In a magnet one shift for all transitions is crude, and those within an ion's own shell, which colour many such crystals, are missing. Its magnetic order, with its orbitals, has less symmetry than the given structure, and so adds to any difference between polarisations. Domains, or warmth, would average that part out. With uranium and Pu, spin–orbit coupling could lower the edge by anything from almost nothing to about 1.2 eV, and no value from this spectrum is corrected for that. If p, d or f levels of uranium and Pu form a band edge, spin–orbit coupling mixes them, which can brighten a weak or forbidden transition, though not one that parity forbids, and can shrink the spread between polarisations. r²SCAN misplaces the f levels of uranium and Pu, so the transitions from or to them are unreliable.", "The order of its spins splits polarisations that the given structure makes alike, so the spread of the onsets is unsure, and the birefringence may owe something to that order.", "The remaining notes are on the crystal's structure and ground state.", "The ground state's moments on plutonium are the spins alone, without the orbital moments that spin–orbit coupling brings. The real moments on plutonium, and their order, may be quite different, or they may vanish.", "The magnetic order is undecided, since an order that lay near or below parallel spins in rougher runs has no final run on this structure.", "A distortion to a lower symmetry strains the crystal by up to 0.2% and shifts atoms by up to 0.02 Å, which is averaged out in the structure that is given."]}, "run_times": {"this_property": ["HSE06 single point with band energies, 2 runs (8 atoms, 64 k-points, bands at 6 k-points, spin-polarised): 2.0 to 2.5 min each on 16 vCPUs.", "PBEsol+U single point, 2 runs (8 atoms, 36 k-points, spin-polarised): 11 to 82 s each on 4 vCPUs (Intel Xeon).", "PBEsol+U search for the lowest filling of the orbitals (8 atoms, 36 k-points, spin-polarised, light settings): 92 s on 4 vCPUs (Intel Xeon).", "r²SCAN single point with independent-particle optics, 2 runs (8 atoms, 392 k-points, spin-polarised): 58 s (1 k-point for the optics, 35 empty bands) and 99 s (48 empty bands, k·p interpolation between the k-points) on 16 vCPUs.", "Together these used 2.1 vCPU-hours."]}}